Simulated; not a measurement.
{"formula": "Mg3CdTe4", "space_group": "P-43m", "property": "a dopant's or impurity's charge states, levels and formation energy", "of": {"defect": "P on Mg's site"}, "series": ["Guests on Mg's site in Mg3CdTe4 (P-43m)", "P on Mg's site in different crystals"], "results": {"r²SCAN+rVV10": {"method": {"name": "r²SCAN+rVV10 supercell at one k-point, searched from several starting structures in PBEsol, corrected for its size, and set against HSE06's band edges, with the energies of the states that are stable or nearly so from a larger supercell of 96 atoms", "program": "VASP 6.6.1 for the supercells and the alignment of the band edges, and our DFT code for the host's permittivities, gap in HSE06 and competing phases, with our own scripts for the search, the relaxations and the size correction", "known_error": "As it's run here, against 16 measured levels of s and p elements on a site (12 in Si or Ge), this method was 0.09 eV off on average, or 7% of the gap (34% at worst), where guessing mid-gap is 31% off. That passed our mark. It gave no value for 2 more. The tests of the method as it's run here weren't blind: the calculation, and our rules for which values count, were refined after results on those cases had been seen, though nothing was fitted to them. Formation energies were checked only for 8 interstitial 3d metals in Si, and were 0.43 eV (16%) from measured ones on average, and mostly too low.", "formation_energies": "They are VASP's, all lowered by 0.02 eV, which is our DFT code's difference from it on single points at a charge of +1, each with its own elements. That is because VASP's PAW files here are lighter."}, "values": {"host_band_gap_in_HSE06_eV": 2.75, "stable_charges": [2, 1, 0, -1, -2], "transition_levels": [{"charges": "+2/+1", "above_valence_band_eV": 0.27, "below_conduction_band_eV": 2.48}, {"charges": "+1/0", "above_valence_band_eV": 1.55, "below_conduction_band_eV": 1.2}, {"charges": "0/-1", "above_valence_band_eV": 2.0, "below_conduction_band_eV": 0.75}, {"charges": "-1/-2", "above_valence_band_eV": 2.46, "below_conduction_band_eV": 0.29}], "formation_energy_with_fermi_level_at_valence_band_top_eV": {"+3": 0.7, "+2": 0.51, "+1": 0.78, "0": 2.34, "-1": 4.34, "-2": 6.8, "-3": 9.63}, "formation_energy_with_fermi_level_in_mid_gap_eV": 2.16, "growth_for_these_energies": {"favours_the_defect": "most", "chemical_potentials_from_elements_at_0_K_eV": {"P": -0.01, "Mg": -1.96}, "in_equilibrium_with": ["solid MgP₄ from the Materials Project", "solid MgTe₂ from the Materials Project", "solid MgTe from the Materials Project"]}, "unpaired_electrons": {"+2": 1, "+1": 0, "0": 1, "-1": 0, "-2": 1}, "capture_of_a_carrier": {"charge_before": 0, "captures": "hole", "zero_phonon_line_eV": 1.55, "relaxation_energy_eV": 0.79, "mean_phonon_energy_meV": 21, "huang_rhys_factor": 37.7, "classical_barrier_to_nonradiative_capture_eV": 0.18, "emission_peak_if_radiative_eV": 0.76, "emission_width_at_300_K_eV": 0.49}}, "bader_charges": {"method": "Bader's partition of r²SCAN+rVV10's density in our DFT code, on VASP's structures and spins, in units of e. They are usually much smaller than formal charges.", "by_the_cell's_charge": {"+2": {"guest": 0.01, "atom_that_it_replaces": 1.6, "nearest_neighbours": [{"element": "Te", "count": 4, "mean_charge": -0.68, "in_the_perfect_crystal": -1.36}]}, "+1": {"guest": 0.12, "atom_that_it_replaces": 1.6, "nearest_neighbours": [{"element": "Te", "count": 4, "mean_charge": -0.84, "in_the_perfect_crystal": -1.36}]}, "0": {"guest": 0.02, "atom_that_it_replaces": 1.6, "nearest_neighbours": [{"element": "Te", "count": 4, "mean_charge": -0.96, "in_the_perfect_crystal": -1.36}]}, "−1": {"guest": -0.39, "atom_that_it_replaces": 1.6, "nearest_neighbours": [{"element": "Mg", "count": 1, "mean_charge": 1.61, "in_the_perfect_crystal": 1.6}, {"element": "Te", "count": 3, "mean_charge": -0.97, "in_the_perfect_crystal": -1.36}]}, "−2": {"guest": -0.88, "atom_that_it_replaces": 1.6, "nearest_neighbours": [{"element": "Mg", "count": 2, "mean_charge": 1.62, "in_the_perfect_crystal": 1.6}, {"element": "Te", "count": 1, "mean_charge": -0.71, "in_the_perfect_crystal": -1.36}]}}}, "second_code": {"method": "Our DFT code repeated the stable states in r²SCAN+rVV10 as single points on VASP's structures and spins, with its own PAW files and its own energies of the elements. It then searched each for a lower electronic state, with the spin free and the atoms held. The structures, the band edges, any change in a larger supercell and any hydrogen-like estimate are taken from the first calculation, so those aren't checked.", "levels_above_valence_band": {"(+2/+1)": {"VASP_eV": 0.27, "dft_eV": 0.28, "difference_as_percent_of_the_gap": 0.4}, "(+1/0)": {"VASP_eV": 1.55, "dft_eV": 1.57, "difference_as_percent_of_the_gap": 0.8}, "(0/−1)": {"VASP_eV": 2.0, "dft_eV": 1.99, "difference_as_percent_of_the_gap": -0.5}, "(−1/−2)": {"VASP_eV": 2.46, "dft_eV": 2.47, "difference_as_percent_of_the_gap": 0.3}}, "formation_energy_from_the_elements_in_mid_gap": {"VASP_eV": 4.14, "dft_eV": 4.12, "difference_as_percent": -0.4}, "search_by_charge": {"+2": "It found no state more than 0.05 eV lower.", "+1": "It found no state more than 0.05 eV lower.", "0": "It found no state more than 0.05 eV lower.", "−1": "It found no state more than 0.05 eV lower.", "−2": "It found no state more than 0.05 eV lower."}}, "g0w0": {"method": "Our DFT code ran G₀W₀ from r²SCAN, without spin–orbit coupling, on the host's own cell, with a k-mesh of 3×3×3, and on the defect's closed shells, with the supercell's 48 sites and one k-point. A closed shell's quasiparticle gives the level with the atoms held, and our own code corrects that for the cell's size, taking its charge as a point. VASP's energy of the relaxation that follows is added where an electron leaves, and subtracted where one arrives. A level that takes several electrons at once is the mean of its steps. These levels weren't converged in the cell's size or checked against measurements, and a d or f level can depend strongly on the functional from which G₀W₀ starts.", "host's_gap_eV": 3.29, "levels": {"(+2/+1)": {"r²SCAN+rVV10's_level_as_percent_of_HSE06's_gap": 10, "G₀W₀'s_level_above_its_valence_band_eV": 0.5, "as_percent_of_its_gap": 15, "steps": [{"from_charge": 1, "to_charge": 2, "G₀W₀'s_level_with_the_atoms_held_eV": 0.29, "r²SCAN+rVV10's_relaxation_energy_eV": 0.22, "change_in_a_larger_supercell_eV": -0.01}]}, "(+1/0)": {"r²SCAN+rVV10's_level_as_percent_of_HSE06's_gap": 56, "G₀W₀'s_level_above_its_valence_band_eV": 1.91, "as_percent_of_its_gap": 58, "steps": [{"from_charge": 1, "to_charge": 0, "G₀W₀'s_level_with_the_atoms_held_eV": 2.69, "r²SCAN+rVV10's_relaxation_energy_eV": 0.76, "change_in_a_larger_supercell_eV": -0.01}]}, "(0/−1)": {"r²SCAN+rVV10's_level_as_percent_of_HSE06's_gap": 73, "G₀W₀'s_level_above_its_valence_band_eV": 2.28, "as_percent_of_its_gap": 69, "steps": [{"from_charge": -1, "to_charge": 0, "G₀W₀'s_level_with_the_atoms_held_eV": 1.76, "r²SCAN+rVV10's_relaxation_energy_eV": 0.51, "change_in_a_larger_supercell_eV": 0.01}]}, "(−1/−2)": {"r²SCAN+rVV10's_level_as_percent_of_HSE06's_gap": 89, "G₀W₀'s_level_above_its_valence_band_eV": 2.94, "as_percent_of_its_gap": 89, "steps": [{"from_charge": -1, "to_charge": -2, "G₀W₀'s_level_with_the_atoms_held_eV": 4.04, "r²SCAN+rVV10's_relaxation_energy_eV": 1.13, "change_in_a_larger_supercell_eV": 0.03}]}}}}, "HSE06": {"method": {"name": "HSE06 supercell at one k-point, with the atoms relaxed from where r²SCAN+rVV10 left them after a search in PBEsol, and corrected for its size, with r²SCAN+rVV10's changes of energy in a larger supercell of 96 atoms", "program": "Our DFT code, after the semilocal runs in VASP 6.6.1, with our own scripts for the search, the relaxations and the size correction", "known_error": "As it's run here, against 18 measured levels of s and p elements on a site (13 in Si or Ge), this method was 0.08 eV off on average, or 9% of the gap (36% at worst), and mostly too high, where guessing mid-gap is 32% off. That passed our mark. The tests of the method as it's run here weren't blind: the calculation, and our rules for which values count, were refined after results on those cases had been seen, though nothing was fitted to them."}, "values": {"host_band_gap_eV": 2.75, "stable_charges": [2, 1, 0, -1, -2], "transition_levels": [{"charges": "+2/+1", "above_valence_band_eV": 0.31, "below_conduction_band_eV": 2.44}, {"charges": "+1/0", "above_valence_band_eV": 1.54, "below_conduction_band_eV": 1.21}, {"charges": "0/-1", "above_valence_band_eV": 1.93, "below_conduction_band_eV": 0.82}, {"charges": "-1/-2", "above_valence_band_eV": 2.49, "below_conduction_band_eV": 0.26}], "capture_of_a_carrier": {"charge_before": 0, "captures": "hole", "zero_phonon_line_eV": 1.54, "relaxation_energy_eV": 0.82, "mean_phonon_energy_meV": 23, "huang_rhys_factor": 36.5, "classical_barrier_to_nonradiative_capture_eV": 0.16, "emission_peak_if_radiative_eV": 0.72, "emission_width_at_300_K_eV": 0.5}}}, "DD-RSH-CAM": {"method": {"name": "DD-RSH-CAM supercell at one k-point, with the atoms relaxed from where r²SCAN+rVV10 left them after a search in PBEsol, and corrected for its size, with r²SCAN+rVV10's changes of energy in a larger supercell of 96 atoms", "program": "Our DFT code, after the semilocal runs in VASP 6.6.1, with our own scripts for the search, the relaxations and the size correction", "known_error": "As it's run here, against 16 measured levels of s and p elements on a site (13 in Si or Ge), this method was 0.10 eV off on average, or 10% of the gap (42% at worst), and mostly too high, where guessing mid-gap is 31% off. That passed our mark. It gave no value for 2 more. The tests of the method as it's run here weren't blind: the calculation, and our rules for which values count, were refined after results on those cases had been seen, though nothing was fitted to them."}, "values": {"host_band_gap_eV": 3.36, "stable_charges": [3, 2, 1, 0, -1, -2, -3], "transition_levels": [{"charges": "+3/+2", "above_valence_band_eV": 0.21, "below_conduction_band_eV": 3.14}, {"charges": "+2/+1", "above_valence_band_eV": 0.6, "below_conduction_band_eV": 2.76}, {"charges": "+1/0", "above_valence_band_eV": 1.83, "below_conduction_band_eV": 1.53}, {"charges": "0/-1", "above_valence_band_eV": 2.28, "below_conduction_band_eV": 1.08}, {"charges": "-1/-2", "above_valence_band_eV": 2.82, "below_conduction_band_eV": 0.54}, {"charges": "-2/-3", "above_valence_band_eV": 3.13, "below_conduction_band_eV": 0.22}], "capture_of_a_carrier": {"charge_before": 0, "captures": "hole", "zero_phonon_line_eV": 1.83, "relaxation_energy_eV": 0.87, "mean_phonon_energy_meV": 23, "huang_rhys_factor": 37.9, "classical_barrier_to_nonradiative_capture_eV": 0.26, "emission_peak_if_radiative_eV": 0.95, "emission_width_at_300_K_eV": 0.52}}}}, "agreement": "The functionals r²SCAN+rVV10, HSE06 and DD-RSH-CAM agree that this defect can turn positive (a donor level) or negative (an acceptor level), but not on its charges: in r²SCAN+rVV10 and HSE06 it is stable at a charge of +2, +1, 0, −1 and −2; in DD-RSH-CAM at +3, +2, +1, 0, −1, −2 and −3. A level counts here however deep it is, and needn't dope the crystal. Of the levels that can be compared, (+2/+1) differs most: r²SCAN+rVV10, HSE06 and DD-RSH-CAM put it 10%, 11% and 18% of the way up their gaps, and differ by 8% of the gap. These results aren't independent: the hybrids start from r²SCAN+rVV10's structures and spins, or from each other's, and try no other charge, and r²SCAN+rVV10 takes HSE06's band edges.", "formation_energy_from_the_elements_in_mid_gap": {"about": "The guest comes from its element at 0 K, and any atom that it replaces returns to its own, so no compound limits their chemical potentials. The Fermi level is in the middle of HSE06's gap, and each method has its own lowest charge there. The elements have r²SCAN's structures and magnetic orders in each method, but for weak moments and moves worth under 0.05 eV, and any change that r²SCAN found in a larger supercell is added in each. Unless it's noted otherwise, the r²SCAN and rev-vdW-DF2 values are VASP's, shifted by our DFT code's difference from it on single points in r²SCAN. The HSE06 value comes from the same code and supercells as its levels, with no dispersion forces. The rev-vdW-DF2 value comes from single points in VASP on r²SCAN's structures and spins, at each charge within 0.5 eV of the lowest in r²SCAN. HSE06's and rev-vdW-DF2's formation energies haven't been checked against measurements.", "r²SCAN+rVV10": {"program": "VASP, shifted towards our DFT code", "charge": 1, "energy_eV": 4.12}, "HSE06": {"program": "our DFT code", "charge": 1, "energy_eV": 4.2, "by_charge_with_fermi_level_at_valence_band_top_eV": {"+2": 2.51, "+1": 2.82, "0": 4.37, "−1": 6.3, "−2": 8.79}}, "rev-vdW-DF2": {"program": "VASP, shifted towards our DFT code", "charge": 1, "energy_eV": 3.59}, "agreement": {"on_the_sign": "they agree", "spread_eV": 0.61, "spread_as_percent_of_the_mean_size": 15}}, "explaining_quantities": {"about": "These are for the first supercell, and the charges that came out stable, except those whose energy is only an estimate. Each functional relaxes from the last one's structure, and stops once it's predicted to gain under 8 meV more (16 in r²SCAN, after its first step), so distances may be a few hundredths of an Å off its own minimum, or still the last one's. One k-point can split bonds that should be equal, by as much as 6% for a soft centre in a narrow gap, and so a splitting of that size doesn't show a real distortion. A guest's move off its site may be false too. Orbitals are Kohn–Sham ones at the supercell's one k-point, which misses the band edges, and count from that functional's own valence-band top with no correction for the cell's charge, so they aren't transition levels. The nearest atoms needn't all be bonded.", "host_band_edges_on_r²SCAN+rVV10's_structure_with_the_mean_potentials_aligned": {"r²SCAN+rVV10": {"valence_band_top_eV": 0.0, "conduction_band_bottom_eV": 2.4}, "HSE06": {"valence_band_top_eV": -0.29, "conduction_band_bottom_eV": 2.46}}, "host_static_permittivity_in_r²SCAN_principal_values": [7.9, 7.9, 7.9], "r²SCAN+rVV10": {"moments_and_shares": "within VASP's atomic spheres", "nearest_atoms_of_the_replaced_atom_Å": {"Te": [2.79, 2.78, 2.79, 2.79]}, "by_charge": {"+2": {"no_atom_moved_in_this_functional": true, "nearest_atoms_Å": {"Te": [2.63, 2.63, 2.63, 2.64]}, "guest_off_its_site_Å": 0.02, "largest_move_of_a_host_atom_Å": 0.17, "the_cell's_moment_μB": 1, "moment_on_the_guest_μB": 0.09, "highest_filled_orbital": {"eV": 0.17, "percent_on_the_guest": 18}, "lowest_empty_orbital": {"eV": 0.57, "percent_on_the_guest": 19}}, "+1": {"no_atom_moved_in_this_functional": true, "nearest_atoms_Å": {"Te": [2.71, 2.71, 2.72, 2.73]}, "guest_off_its_site_Å": 0.02, "largest_move_of_a_host_atom_Å": 0.09, "the_cell's_moment_μB": 0, "highest_filled_orbital": {"eV": 0.41, "percent_on_the_guest": 17}, "lowest_empty_orbital": {"eV": 2.04, "percent_on_the_guest": 38}}, "0": {"nearest_atoms_Å": {"Te": [2.72, 2.72, 2.74, 3.23]}, "guest_off_its_site_Å": 0.6, "largest_move_of_a_host_atom_Å": 0.16, "the_cell's_moment_μB": 1, "moment_on_the_guest_μB": 0.3, "highest_filled_orbital": {"eV": 0.9, "percent_on_the_guest": 41}, "lowest_empty_orbital": {"eV": 2.04, "percent_on_the_guest": 53}}, "-1": {"nearest_atoms_Å": {"Te": [2.66, 2.79, 2.81], "Mg": [2.8]}, "guest_off_its_site_Å": 1.11, "largest_move_of_a_host_atom_Å": 0.87, "the_cell's_moment_μB": 0, "highest_filled_orbital": {"eV": 1.26, "percent_on_the_guest": 42}, "lowest_empty_orbital": {"eV": 2.68, "percent_on_the_guest": 35}}, "-2": {"nearest_atoms_Å": {"Te": [2.51, 3.21], "Mg": [2.58, 2.6]}, "guest_off_its_site_Å": 2.31, "largest_move_of_a_host_atom_Å": 1.28, "the_cell's_moment_μB": 1, "moment_on_the_guest_μB": 0.29, "highest_filled_orbital": {"eV": 1.01, "percent_on_the_guest": 38}, "lowest_empty_orbital": {"eV": 1.98, "percent_on_the_guest": 47}}}}, "HSE06": {"moments_and_shares": "Hirshfeld's and Voronoi's, in our DFT code", "nearest_atoms_of_the_replaced_atom_Å": {"Te": [2.79, 2.78, 2.79, 2.79]}, "by_charge": {"+2": {"nearest_atoms_Å": {"Te": [2.61, 2.61, 2.62, 2.63]}, "guest_off_its_site_Å": 0.02, "largest_move_of_a_host_atom_Å": 0.18, "the_cell's_moment_μB": 1, "moment_on_the_guest_μB": 0.08, "highest_filled_orbital": {"eV": 0.37, "percent_on_the_guest": 13}, "lowest_empty_orbital": {"eV": 1.06, "percent_on_the_guest": 14}}, "+1": {"no_atom_moved_in_this_functional": true, "nearest_atoms_Å": {"Te": [2.71, 2.71, 2.72, 2.73]}, "guest_off_its_site_Å": 0.02, "largest_move_of_a_host_atom_Å": 0.09, "the_cell's_moment_μB": 0, "highest_filled_orbital": {"eV": 0.52, "percent_on_the_guest": 12}, "lowest_empty_orbital": {"eV": 2.49, "percent_on_the_guest": 36}}, "0": {"nearest_atoms_Å": {"Te": [2.7, 2.71, 2.72, 3.21]}, "guest_off_its_site_Å": 0.57, "largest_move_of_a_host_atom_Å": 0.15, "the_cell's_moment_μB": 1, "moment_on_the_guest_μB": 0.57, "highest_filled_orbital": {"eV": 0.92, "percent_on_the_guest": 37}, "lowest_empty_orbital": {"eV": 2.46, "percent_on_the_guest": 50}}, "-1": {"nearest_atoms_Å": {"Te": [2.65, 2.77, 2.8], "Mg": [2.8]}, "guest_off_its_site_Å": 1.06, "largest_move_of_a_host_atom_Å": 0.9, "the_cell's_moment_μB": 0, "highest_filled_orbital": {"eV": 1.2, "percent_on_the_guest": 33}, "lowest_empty_orbital": {"eV": 3.18, "percent_on_the_guest": 32}}, "-2": {"nearest_atoms_Å": {"Te": [2.5, 3.24], "Mg": [2.58, 2.6]}, "guest_off_its_site_Å": 2.32, "largest_move_of_a_host_atom_Å": 1.3, "the_cell's_moment_μB": 1, "moment_on_the_guest_μB": 0.57, "highest_filled_orbital": {"eV": 0.98, "percent_on_the_guest": 35}, "lowest_empty_orbital": {"eV": 2.39, "percent_on_the_guest": 48}}}}, "DD-RSH-CAM": {"moments_and_shares": "Hirshfeld's and Voronoi's, in our DFT code", "nearest_atoms_of_the_replaced_atom_Å": {"Te": [2.78, 2.78, 2.78, 2.78]}, "by_charge": {"+3": {"nearest_atoms_Å": {"Te": [2.5, 2.5, 2.5, 2.5]}, "guest_off_its_site_Å": 0.03, "largest_move_of_a_host_atom_Å": 0.31, "the_cell's_moment_μB": 0, "highest_filled_orbital": {"eV": -0.42, "percent_on_the_guest": 0}, "lowest_empty_orbital": {"eV": 1.56, "percent_on_the_guest": 15}}, "+2": {"nearest_atoms_Å": {"Te": [2.6, 2.6, 2.61, 2.62]}, "guest_off_its_site_Å": 0.02, "largest_move_of_a_host_atom_Å": 0.19, "the_cell's_moment_μB": 1, "moment_on_the_guest_μB": 0.08, "highest_filled_orbital": {"eV": 0.42, "percent_on_the_guest": 13}, "lowest_empty_orbital": {"eV": 1.6, "percent_on_the_guest": 14}}, "+1": {"nearest_atoms_Å": {"Te": [2.69, 2.7, 2.7, 2.73]}, "guest_off_its_site_Å": 0.01, "largest_move_of_a_host_atom_Å": 0.09, "the_cell's_moment_μB": 0, "highest_filled_orbital": {"eV": 0.6, "percent_on_the_guest": 12}, "lowest_empty_orbital": {"eV": 3.08, "percent_on_the_guest": 36}}, "0": {"nearest_atoms_Å": {"Te": [2.7, 2.7, 2.71, 3.22]}, "guest_off_its_site_Å": 0.57, "largest_move_of_a_host_atom_Å": 0.14, "the_cell's_moment_μB": 1, "moment_on_the_guest_μB": 0.58, "highest_filled_orbital": {"eV": 0.9, "percent_on_the_guest": 35}, "lowest_empty_orbital": {"eV": 3.04, "percent_on_the_guest": 50}}, "-1": {"nearest_atoms_Å": {"Te": [2.64, 2.76, 2.79], "Mg": [2.81]}, "guest_off_its_site_Å": 1.06, "largest_move_of_a_host_atom_Å": 0.9, "the_cell's_moment_μB": 0, "highest_filled_orbital": {"eV": 1.24, "percent_on_the_guest": 32}, "lowest_empty_orbital": {"eV": 3.77, "percent_on_the_guest": 32}}, "-2": {"nearest_atoms_Å": {"Te": [2.49, 3.25], "Mg": [2.58, 2.6]}, "guest_off_its_site_Å": 2.32, "largest_move_of_a_host_atom_Å": 1.3, "the_cell's_moment_μB": 1, "moment_on_the_guest_μB": 0.59, "highest_filled_orbital": {"eV": 1.01, "percent_on_the_guest": 35}, "lowest_empty_orbital": {"eV": 3.01, "percent_on_the_guest": 48}}, "-3": {"nearest_atoms_Å": {"Cd": [2.47], "Te": [2.51], "Mg": [2.58, 2.89]}, "guest_off_its_site_Å": 2.86, "largest_move_of_a_host_atom_Å": 1.82, "the_cell's_moment_μB": 0, "highest_filled_orbital": {"eV": 1.13, "percent_on_the_guest": 20}, "lowest_empty_orbital": {"eV": 4.3, "percent_on_the_guest": 4}}}}}, "structure": {"host": {"relaxed_in": "r²SCAN+rVV10", "relaxed_by": "our DFT code", "cell": {"a": 6.458}, "sites": [["Mg", "3c", 0, 0.5, 0.5], ["Cd", "1a", 0, 0, 0], ["Te", "4e", 0.2529, 0.2529, 0.2529]], "starting_structure": "an ordered model of a disordered alloy, made by putting other elements into a structure from the Materials Project or the Crystallography Open Database and relaxing it with the learned potential PET-OMat"}, "defect_in_r²SCAN+rVV10": {"supercell_vectors_Å": [[6.458, -6.458, 6.458], [6.458, -6.458, -6.458], [6.458, 12.917, 0.0]], "the_16_nearest_atoms_from_the_guest_by_charge_Å": {"+2": [["Te", -1.51, -1.52, 1.52], ["Te", 1.52, 1.51, 1.52], ["Te", 1.52, -1.52, -1.52], ["Te", -1.52, 1.53, -1.52], ["Mg", 3.23, 0.1, -3.21], ["Mg", -3.22, -0.09, -3.22], ["Mg", -3.25, 0.08, 3.21], ["Mg", -3.24, -3.23, -0.09], ["Mg", 3.23, -3.24, 0.08], ["Mg", 3.26, -0.07, 3.21], ["Mg", 3.26, 3.22, -0.09], ["Mg", -3.23, 3.26, 0.07], ["Cd", -0.09, 3.27, 3.24], ["Cd", 0.12, 3.25, -3.25], ["Cd", -0.12, -3.26, -3.25], ["Cd", 0.1, -3.29, 3.24]], "+1": [["Te", -1.58, 1.57, -1.54], ["Te", 1.55, 1.57, 1.57], ["Te", -1.59, -1.54, 1.58], ["Te", 1.58, -1.57, -1.57], ["Mg", 3.22, 0.06, -3.21], ["Mg", -3.23, -0.04, -3.2], ["Mg", 3.21, -0.03, 3.23], ["Mg", 3.22, -3.23, 0.05], ["Mg", -3.25, -3.21, -0.03], ["Mg", 3.22, 3.24, -0.03], ["Mg", -3.24, 3.24, 0.05], ["Cd", 0.06, 3.26, -3.22], ["Cd", -0.07, -3.25, -3.23], ["Cd", 0.05, -3.24, 3.24], ["Mg", -3.26, 0.05, 3.24], ["Cd", -0.07, 3.27, 3.25]], "0": [["Te", -2.0, -1.3, 1.3], ["Te", 1.31, 1.99, 1.32], ["Te", 1.31, -1.32, -2.01], ["Te", -1.89, 1.84, -1.86], ["Mg", 2.88, -2.89, -0.34], ["Mg", 2.9, 0.33, 2.9], ["Cd", -0.32, -2.93, 2.91], ["Mg", 2.87, 3.58, -0.39], ["Mg", -3.58, -2.89, -0.4], ["Mg", 2.86, 0.39, -3.61], ["Mg", -3.6, 0.39, 2.88], ["Cd", -0.42, 3.63, 2.89], ["Cd", -0.4, -2.91, -3.65], ["Te", 4.46, -1.24, 1.24], ["Te", 1.3, -1.26, 4.51], ["Te", 1.29, -4.54, 1.24]], "-1": [["Te", 2.2, -1.16, -0.94], ["Te", -0.83, -1.35, 2.3], ["Mg", -1.91, 0.09, -2.04], ["Te", -0.87, 2.45, -1.08], ["Te", 2.21, 2.02, 2.14], ["Mg", -2.46, -2.85, 0.68], ["Cd", 0.86, -2.91, -2.71], ["Te", -4.08, -1.24, -0.91], ["Te", -0.81, -1.21, -4.24], ["Mg", -2.34, 0.41, 3.85], ["Te", -0.79, -4.42, -0.94], ["Mg", -2.47, 3.83, 0.68], ["Mg", 3.85, 0.56, -2.47], ["Mg", 3.84, -2.79, 0.76], ["Cd", 0.81, 3.96, -2.73], ["Te", -3.93, 1.95, 2.14]], "-2": [["Te", 0.28, -1.78, 1.75], ["Mg", -1.05, -2.24, -0.75], ["Mg", -0.96, 0.74, 2.3], ["Te", 0.56, 2.22, -2.25], ["Te", -2.79, 2.38, 0.91], ["Te", -2.84, -0.86, -2.43], ["Mg", -0.99, 3.85, -0.68], ["Mg", -1.04, 0.73, -3.9], ["Te", 3.56, 2.17, 0.74], ["Te", 3.59, -0.75, -2.15], ["Mg", -4.31, 0.61, -0.58], ["Te", 0.42, -4.05, -2.3], ["Te", 0.5, 2.31, 4.1], ["Cd", 2.59, -2.84, 2.9], ["Te", -2.8, -4.08, 0.77], ["Te", -2.76, -0.75, 4.13]]}}}, "notes": {"on all the methods": ["Charges from +3 to −3 were calculated, in a supercell of 48 atoms whose images lie 11.2 Å apart. There, at one mean-value k-point, away from Γ, VASP relaxed 95 defect structures with PBEsol, and then, with r²SCAN+rVV10, the best at each charge that the defect held. A relaxation stops, often at its first step in the second functional, once it is predicted to gain under 4 meV more in the first or 8 meV in the second (16 after its first step), and that gain is counted. One that runs out of steps may have up to 50 meV left. The size correction (after Kumagai and Oba) uses a static permittivity of 7.9. Of the structures in PBEsol, 52 began from random distortions, at charges of +3, +2, +1, 0, −1, −2 and −3. Where PBEsol left other forms near the best there, the lowest few were relaxed in r²SCAN+rVV10 too. Last, ten in PBEsol began from the best structure of a nearby charge. That stage, with its finds carried to nearby charges, lowered the first supercell's own state by 0.06 eV at −1 and 0.17 eV at −3. Since the first supercell's size can decide between close structures, one more of them, at a charge of 0, was relaxed in r²SCAN+rVV10 in a larger one too. No clearly lower state came of that.", "Only the nearest neighbours are listed, so longer bonds may be left out.", "Every value leaves out spin–orbit coupling, which in r²SCAN+rVV10 narrows the host's gap by 0.26 eV (11%).", "The host was relaxed with its symmetry kept. On a coarser k-mesh that both codes took, VASP's gap with the supercell's PAW files differs from our DFT code's in HSE06 by −0.081 eV (−3.0%), and in DD-RSH-CAM by −0.085 eV (−2.5%). The conduction-band bottom is set by our DFT code's gap, so depths below it from VASP's cells would change by as much against VASP's own.", "DD-RSH-CAM's share of exact exchange comes from the electronic permittivity in r²SCAN, and wasn't made self-consistent. Fitted to the screening in the random-phase approximation on r²SCAN's bands, its inverse range is 1.11 Å⁻¹.", "The search can still miss a lower structure. In 91 settled defects of a random sample, twelve further random starting structures at each charge that they held lowered the least energy at some Fermi level by over 0.1 eV in 11, in r²SCAN's first supercell. The median of those falls was 0.4 eV (17% of the gap), and the largest 1.9 eV. Counting unstable charges too, 27 of 424 states fell by over 0.1 eV. This record's values include no such further random structures.", "At a charge of −1 and −3, the stage with random starts replaced the search's earlier state, for a gain of under 0.5 eV. That earlier state didn't go on to any larger supercell or hybrid, where it could be the lower. ", "To scale any error here, 0.1 eV is 3.6% of this crystal's gap in HSE06. The tests and other runs of ours that the methods' notes cite mostly used earlier builds of the programs."], "on r²SCAN+rVV10": ["Aligned by the mean electrostatic potential, HSE06's valence-band top lies 0.29 eV below r²SCAN+rVV10's, and its conduction-band bottom 0.06 eV above r²SCAN+rVV10's, whose gap is 2.40 eV with the supercell's settings. Unless it is said below, a deep level stays put while those edges move, so its depth changes by that edge's shift.", "With r²SCAN+rVV10, VASP also relaxed the states that are stable or nearly so in a larger supercell, of 96 atoms whose images lie 15.8 Å apart, and corrected them likewise. That changed their energies by −0.03 eV at +3, −0.01 eV at +2, −0.02 eV at +1, −0.02 eV at 0, −0.02 eV at −1, +0.01 eV at −2 and +0.21 eV at −3. The results include those changes, while the structures and the relaxation that follows a capture are the first cell's. Any other charge takes the change of the nearest one that was repeated. Counting from the valence-band top, the first cell alone gave (+2/+1) at 0.28 eV; (+1/0) at 1.56 eV; (0/−1) at 1.99 eV; (−1/−2) at 2.43 eV; (−2/−3) at 2.63 eV.", "At a charge of +2, with one unpaired electron and 86% of the atoms' spin on four Te and one P, it has 4 Te at 2.63 Å, where Mg had 4 Te at 2.79 Å. At a charge of +1, it has 4 Te at 2.72 Å, where Mg had 4 Te at 2.79 Å. At a charge of 0, with one unpaired electron and 63% of the atoms' spin on one P, it has 4 Te at 2.72 to 3.23 Å, where Mg had 4 Te at 2.79 Å, and lies 0.6 Å off the site. At a charge of −1, it has 3 Te at 2.66 to 2.81 Å and 1 Mg at 2.80 Å, where Mg had 4 Te at 2.79 Å (of which 1 Te is now 3.68 Å away), and lies 1.1 Å off the site, and one Mg atom has moved 0.9 Å towards the defect's site. At a charge of −2, with one unpaired electron and 59% of the atoms' spin on one P, it has 1 Te at 2.51 Å and 2 Mg at 2.59 Å, where Mg had 4 Te at 2.79 Å (of which 3 Te are now 3.21 to 4.25 Å away), and lies 2.3 Å off the site, and one Te atom has moved 1.3 Å away from the defect's site.", "At a charge of −3 it or the atoms near it can rearrange, but the best such structure that was found misses being stable by 0.08 eV where it comes nearest: it has 1 Cd at 2.46 Å, 1 Te at 2.52 Å and 2 Mg at 2.59 to 2.87 Å, where Mg had 4 Te at 2.79 Å (of which 3 Te are now 3.57 to 5.49 Å away), and lies 2.9 Å off the site, and one Mg atom has moved 1.8 Å towards the defect's site.", "These energies put the crystal 1 meV per atom above its competing phases of other formulas, which is within the functional's error, so it is taken as level with them, which narrows the chemical potentials' range or fixes them.", "At a charge of 0 the defect can capture a hole from the valence-band top, which frees 1.55 eV. The atoms then move, by 5.4 amu^½ Å in mass-weighted distance, and give 0.79 eV to phonons, so the emission peaks at 0.76 eV. Of that relaxation, 0.08 eV is the correction for the cell's size, mostly for the ions' polarisation beyond it. The motion and its forces are only those within the cell. By the forces that set off that motion, the phonons' mean energy is 21 meV, and so the Huang–Rhys factor is 38. That makes the band 0.30 eV wide at half its height in the cold, and 0.49 eV at 300 K. The two states' parabolas cross 0.18 eV up, which is the classical barrier to capture without light. Any error in HSE06's gap passes into these energies. Stiff modes rule the phonons' mean energy, so the Huang–Rhys factor is a lower bound. In our tests of an earlier version of this method in GaN, emission peaks were 0.15 to 0.9 eV too low, or 4 to 26% of its gap.", "That near the valence-band top, and at so high a charge, (+2/+1) may not lie in the gap at all, given the error of the correction for the cell's size. That near the conduction-band bottom, and at so high a charge, (−1/−2) may not lie in the gap at all, given the error of the correction for the cell's size.", "At a charge of +3, where it isn't stable, the last carriers may be the band's own, which only so small a cell holds near the defect. The size correction reaches 1.8 eV in the first supercell, so the energy at a charge of +3 is less sure. The level (+2/+1) lies inside r²SCAN's own valence band, and would leave the gap if it moved with that edge to HSE06's. HSE06 often makes so wide a gap too narrow, by a few tenths of an eV or, in the widest, by over 2 eV, so levels may lie further from one edge or both than is given, and one just inside the true gap may be missed. The edges' error also passes into the formation energies of charged states, and of those with a shallow or localised carrier.", "The chemical potentials rest on energies at 0 K in r²SCAN+rVV10, by our DFT code, of the elements, the host and any competing phases, each relaxed within its symmetry and searched for lower magnetic states in small cells. Those phases were picked from lists of known and predicted crystals by earlier calculations and learned potentials' estimates, so one may have been missed. Unmeasured cells that seem to be only the host with a little of the guest weren't counted.", "At a charge of −2 it has moved so far that it is really an interstitial beside a vacancy."], "on HSE06": ["Our DFT code then relaxed the perfect cell and seven of the defect's structures in HSE06, on the same lattice but without dispersion forces. The perfect cell's atoms hardly moved. The valence-band top and the gap of 2.75 eV are HSE06's by our DFT code for the crystal's own cell, whose atoms were relaxed likewise, but on a k-mesh and with its symmetry kept. That hardly changed the gap.", "At each structure's end our DFT code searched for a lower electronic state, with the net spin free. The atoms were held in that search, so it can miss a state that is lower only once they have moved. For the states that count it found none more than 0.03 eV lower.", "With r²SCAN+rVV10, VASP also relaxed the states that are stable or nearly so in a larger supercell, of 96 atoms whose images lie 15.8 Å apart, and corrected them likewise. That changed their energies by −0.03 eV at +3, −0.01 eV at +2, −0.02 eV at +1, −0.02 eV at 0, −0.02 eV at −1, +0.01 eV at −2 and +0.21 eV at −3. HSE06 wasn't run in that cell, and its energies at those charges are given the same changes. Any other charge takes the change of the nearest one that was repeated.", "As the Fermi level rises through the gap, the defect's charge goes from +2 to +1, then 0, then −1, then −2. (+2/+1) lies 0.31 eV above the valence-band top and 2.44 eV below the conduction-band bottom. (+1/0) lies 1.54 eV above the valence-band top and 1.21 eV below the conduction-band bottom. (0/−1) lies 1.93 eV above the valence-band top and 0.82 eV below the conduction-band bottom. (−1/−2) lies 2.49 eV above the valence-band top and 0.26 eV below the conduction-band bottom.", "Counting from the valence-band top, the study from r²SCAN+rVV10's energies, in the same gap, has (+2/+1) at 0.27 eV; (+1/0) at 1.55 eV; (0/−1) at 2.00 eV; (−1/−2) at 2.46 eV.", "At a charge of +2, with one unpaired electron and 80% of the atoms' spin on four Te and one P, it has 4 Te at 2.62 Å, where Mg had 4 Te at 2.79 Å. At a charge of +1, it has 4 Te at 2.72 Å, where Mg had 4 Te at 2.79 Å. At a charge of 0, with one unpaired electron and 57% of the atoms' spin on one P, it has 4 Te at 2.70 to 3.21 Å, where Mg had 4 Te at 2.79 Å, and lies 0.6 Å off the site. At a charge of −1, it has 3 Te at 2.65 to 2.80 Å and 1 Mg at 2.80 Å, where Mg had 4 Te at 2.79 Å (of which 1 Te is now 3.66 Å away), and lies 1.1 Å off the site, and one Mg atom has moved 0.9 Å towards the defect's site. At a charge of −2, with one unpaired electron and 57% of the atoms' spin on one P, it has 1 Te at 2.50 Å and 2 Mg at 2.59 Å, where Mg had 4 Te at 2.79 Å (of which 3 Te are now 3.24 to 4.26 Å away), and lies 2.3 Å off the site, and one Te atom has moved 1.3 Å away from the defect's site.", "At a charge of −3 it can rearrange, but the best such structure that was found misses being stable by 0.01 eV where it comes nearest: it has 1 Cd at 2.46 Å, 1 Te at 2.53 Å and 2 Mg at 2.58 to 2.89 Å, where Mg had 4 Te at 2.79 Å (of which 3 Te are now 3.55 to 5.42 Å away), and lies 2.9 Å off the site, and one Mg atom has moved 1.8 Å towards the defect's site.", "The defect's own relaxation in HSE06 gained 0.02 eV at +3, 0.01 eV at +2, 0.00 eV at +1, 0.01 eV at 0, 0.01 eV at −1, 0.01 eV at −2 and 0.02 eV at −3.", "At a charge of 0 the defect can capture a hole from the valence-band top, which frees 1.54 eV. The atoms then move, by 5.1 amu^½ Å in mass-weighted distance, and give 0.82 eV to phonons, so the emission peaks at 0.72 eV. Of that relaxation, 0.08 eV is the correction for the cell's size, mostly for the ions' polarisation beyond it. The motion and its forces are only those within the cell. By the forces that set off that motion, the phonons' mean energy is 23 meV, and so the Huang–Rhys factor is 36. That makes the band 0.32 eV wide at half its height in the cold, and 0.50 eV at 300 K. The two states' parabolas cross 0.16 eV up, which is the classical barrier to capture without light. Any error in HSE06's gap passes into these energies. Stiff modes rule the phonons' mean energy, so the Huang–Rhys factor is a lower bound. This hybrid's light, as it's calculated here, wasn't checked against measurement.", "That near the conduction-band bottom, and at so high a charge, (−1/−2) may not lie in the gap at all, given the error of the correction for the cell's size.", "HSE06 often makes so wide a gap too narrow, by a few tenths of an eV or, in the widest, by over 2 eV, so levels may lie further from one edge or both than is given, and one just inside the true gap may be missed.", "At a charge of −2 it has moved so far that it is really an interstitial beside a vacancy."], "on DD-RSH-CAM": ["Our DFT code then relaxed the perfect cell and seven of the defect's structures in DD-RSH-CAM, on the same lattice but without dispersion forces. The perfect cell's atoms moved by up to 0.01 Å, which gained 0.00 eV, and the defect's structures were given the same moves beforehand. The valence-band top and the gap of 3.36 eV are DD-RSH-CAM's by our DFT code for the crystal's own cell, whose atoms were relaxed likewise, but on a k-mesh and with its symmetry kept. That narrowed the gap by 0.01 eV. DD-RSH-CAM's share of exact exchange falls from 100% at short range to 18% at long range, which is the inverse of the crystal's electronic permittivity, and is half way between at 0.4 Å.", "At each structure's end our DFT code searched for a lower electronic state, with the net spin free. The atoms were held in that search, so it can miss a state that is lower only once they have moved. For the states that count it found none more than 0.03 eV lower.", "With r²SCAN+rVV10, VASP also relaxed the states that are stable or nearly so in a larger supercell, of 96 atoms whose images lie 15.8 Å apart, and corrected them likewise. That changed their energies by −0.03 eV at +3, −0.01 eV at +2, −0.02 eV at +1, −0.02 eV at 0, −0.02 eV at −1, +0.01 eV at −2 and +0.21 eV at −3. DD-RSH-CAM wasn't run in that cell, and its energies at those charges are given the same changes. Any other charge takes the change of the nearest one that was repeated.", "As the Fermi level rises through the gap, the defect's charge goes from +3 to +2, then +1, then 0, then −1, then −2, then −3. (+3/+2) lies 0.21 eV above the valence-band top and 3.14 eV below the conduction-band bottom. (+2/+1) lies 0.60 eV above the valence-band top and 2.76 eV below the conduction-band bottom. (+1/0) lies 1.83 eV above the valence-band top and 1.53 eV below the conduction-band bottom. (0/−1) lies 2.28 eV above the valence-band top and 1.08 eV below the conduction-band bottom. (−1/−2) lies 2.82 eV above the valence-band top and 0.54 eV below the conduction-band bottom. (−2/−3) lies 3.13 eV above the valence-band top and 0.22 eV below the conduction-band bottom.", "Counting from the valence-band top, the study from r²SCAN+rVV10's energies, in HSE06's gap of 2.8 eV, has (+2/+1) at 0.27 eV; (+1/0) at 1.55 eV; (0/−1) at 2.00 eV; (−1/−2) at 2.46 eV. That puts (+2/+1) 2.48 eV, (+1/0) 1.20 eV, (0/−1) 0.75 eV and (−1/−2) 0.29 eV below HSE06's conduction-band bottom.", "At a charge of +3, it has 4 Te at 2.50 Å, where Mg had 4 Te at 2.78 Å. At a charge of +2, with one unpaired electron and 73% of the atoms' spin on four Te, it has 4 Te at 2.61 Å, where Mg had 4 Te at 2.78 Å. At a charge of +1, it has 4 Te at 2.69 to 2.73 Å, where Mg had 4 Te at 2.78 Å. At a charge of 0, with one unpaired electron and 59% of the atoms' spin on one P, it has 4 Te at 2.70 to 3.22 Å, where Mg had 4 Te at 2.78 Å, and lies 0.6 Å off the site. At a charge of −1, it has 3 Te at 2.64 to 2.79 Å and 1 Mg at 2.81 Å, where Mg had 4 Te at 2.78 Å (of which 1 Te is now 3.67 Å away), and lies 1.1 Å off the site, and one Mg atom has moved 0.9 Å towards the defect's site.", "The defect's own relaxation in DD-RSH-CAM gained 0.03 eV at +3, 0.01 eV at +2, 0.00 eV at +1, 0.01 eV at 0, 0.01 eV at −1, 0.02 eV at −2 and 0.02 eV at −3.", "At a charge of 0 the defect can capture a hole from the valence-band top, which frees 1.83 eV. The atoms then move, by 5.0 amu^½ Å in mass-weighted distance, and give 0.87 eV to phonons, so the emission peaks at 0.95 eV. Of that relaxation, 0.09 eV is the correction for the cell's size, mostly for the ions' polarisation beyond it. The motion and its forces are only those within the cell. By the forces that set off that motion, the phonons' mean energy is 23 meV, and so the Huang–Rhys factor is 38. That makes the band 0.33 eV wide at half its height in the cold, and 0.52 eV at 300 K. The two states' parabolas cross 0.26 eV up, which is the classical barrier to capture without light. Any error in DD-RSH-CAM's gap passes into these energies. Stiff modes rule the phonons' mean energy, so the Huang–Rhys factor is a lower bound. This hybrid's light, as it's calculated here, wasn't checked against measurement.", "That near the valence-band top, and at so high a charge, (+3/+2) may not lie in the gap at all, given the error of the correction for the cell's size. That near the conduction-band bottom, and at so high a charge, (−2/−3) may not lie in the gap at all, given the error of the correction for the cell's size."]}, "run_times": ["HSE06 single point, with a search for lower states, in our DFT code, 2 runs (48 atoms): 160 to 301 s each on 8 vCPUs (AMD EPYC, Intel Xeon).", "HSE06 relaxation, with a search for lower states, in our DFT code, 8 runs (48 atoms): 78 to 1,267 s each on 8 vCPUs (AMD EPYC, Intel Xeon).", "HSE06 band edges of the host in our DFT code (8 atoms): 6 s on 16 vCPUs (AMD EPYC).", "HSE06 relaxation of the host's own cell in our DFT code (8 atoms): 12 s on 8 vCPUs (Intel Xeon).", "HSE06 band edges of the host in our DFT code (8 atoms): 13 s on 8 vCPUs (Intel Xeon).", "DD-RSH-CAM single point, with a search for lower states, in our DFT code, 2 runs (48 atoms): 153 to 216 s each on 8 vCPUs (AMD EPYC).", "DD-RSH-CAM relaxation, with a search for lower states, in our DFT code, 8 runs (48 atoms): 153 to 1,240 s each on 8 vCPUs (AMD EPYC, Intel Xeon).", "DD-RSH-CAM band edges of the host in our DFT code (8 atoms): 9 s on 16 vCPUs (AMD EPYC).", "DD-RSH-CAM relaxation of the host's own cell in our DFT code (8 atoms): 51 s on 8 vCPUs (Intel Xeon).", "DD-RSH-CAM band edges of the host in our DFT code (8 atoms): 52 s on 8 vCPUs (Intel Xeon).", "HSE06 single point of a reference in our DFT code, 2 runs (2 to 4 atoms): 9 to 17 s each on 8 vCPUs (AMD EPYC).", "r²SCAN+rVV10 single point, with a search for lower states, in our DFT code, 6 runs (48 atoms): 59 to 184 s each on 8 vCPUs (AMD EPYC, Intel Xeon).", "r²SCAN+rVV10 single point of a reference in our DFT code, 2 runs (2 to 4 atoms): 4 to 6 s each on 8 vCPUs (AMD EPYC, Intel Xeon).", "G₀W₀ of the host in our DFT code (8 atoms): 9 s on 16 vCPUs (AMD EPYC).", "G₀W₀ of a doped supercell in our DFT code, 2 runs (48 atoms): 91 to 289 s each on 16 vCPUs (AMD EPYC)."]}